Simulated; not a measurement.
{"subject": "A step of wet etching: the Ga–P bond of Ga(OH)₂(H₂O)–PH₂, attacked in water by water, with 3 further water molecules", "context": "The cluster is a free molecule that stands for one site of GaP, with no lattice to hold it. A metal starts with at most four neighbours here, fewer than it has in many solids, and so may react far more easily than its film. Its levels include its uptake of water, which is taken to be fast, so they aren't like for like with a nonmetal's. It can take up only the case's own few waters, which it shares with any second metal, so it may still have too few. The etchant is met in rinses and every aqueous bath. Clusters and etchants are crossed systematically, so this needn't be a workable etch, and one step's rate isn't a film's etch rate.", "cluster_smiles": "[OH][Ga:1]([OH])(<-[OH2])[PH2:2]", "etchant_smiles": "[OH2:3]", "numbered_atoms": "1 is the centre, 2 leaves it, and 3 or an atom like it attacks. Protons on N, O, S and halogens are free to move, so the names are of the starting forms.", "total_charge": 0, "method": {"search": "A learned potential (OrbMol-v2), with a correction for the solvent that we fitted to DFT, searched at random for the complexes, intermediates and saddles, with protons passing directly or by way of the other molecules. It kept only paths on which the named etchant breaks the named bond, though a water may bind the centre too, and which leave the cluster's other bonds whole. So an attack by another of the molecules, on another bond or on a capping group may be faster. Most of that search ran on a quicker network that we taught to copy the potential, which then refined the lowest. A second search tried more of the waters on each metal, and other ways of sharing them and their protons, at the minima and saddles of the likelier paths, and a third did so again at those that then seemed to decide the barrier. DFT converged those that seemed clearly lower, and ωB97M-V chose among them. B3LYP-D4 binds each of a metal's ligands about 10 kJ/mol more weakly than ωB97M-V. That, and its liking for H₃O⁺, were then allowed for in choosing those forms, the paths and the side wells. All structures are closed shells, so no path by way of radicals, or of the solid's own electrons and holes, was searched.", "structures_and_vibrations": "B3LYP-D4 in PySCF, in a C-PCM continuum of water with SMD's radii (but at least 2 Å for metals), then converged the lowest candidates, followed each saddle downhill to both its ends by relaxations in short steps, and gave the vibrations, by differences of its forces. Its basis is def2-SVP on H to F, and def2-TZVP on heavier atoms without the main groups' f functions, with diffuse functions on N, chalcogens and halogens. Every structure, vibration and energy here is from DFT or beyond. ", "energies": "Final energies are single points by PySCF, in the def2-TZVPD basis with density fitting, in SMD's continuum of water at 25 °C, with SMD18's radii for Br and I and at least 2 Å for each metal. Elements past Kr have def2's scalar-relativistic core potentials, and there is no other relativity, no spin–orbit coupling and no counterpoise correction. The second continuum is C-PCM, with 1.2 times the van der Waals radii (1.32 Å for H, and at least 2.4 Å for metals) and no surface tensions. The values in a vacuum are on the same structures. There most ions with two or more negative charges don't bind their last electrons, which only the basis holds in. CCSD(T) is a composite estimate of its basis limit in a vacuum, with ωB97M-V's solvation energy added: Hartree–Fock in quadruple zeta, MP2's correlation extrapolated from triple and quadruple zeta (both by PySCF), and Psi4's DLPNO-CCSD(T) less its local MP2 in triple zeta, with its normal cut-offs, but for a tight one on pairs and looser ones on triples. The bases are jun-cc-pV(n+d)Z for H, B to F and Al to Cl, cc-pwCVnZ for the d block, and aug-cc-pwCVnZ less its highest diffuse shell for the heavier p block, with core potentials from Cu on. The d block's outer cores and the heavier p block's d shells are correlated, and other cores are frozen. On 14 small reactions of ours, the local approximation was 0.014 eV (0.6% of their mean size) from canonical CCSD(T) on average, and at most 0.04 eV (3%), and bound every complex a little too weakly.", "charges_and_bond_orders": "Charges, Wiberg's bond orders (both in intrinsic atomic orbitals) and frontier levels are ωB97M-V's in SMD. Atoms are numbered by their lines in that point's own structure, and angles are in degrees.", "free_energies": "A free energy adds to each method's energy the zero-point and thermal terms of a rigid rotor and harmonic oscillator, with Grimme's free-rotor entropy for soft modes, at 1 mol/L. Each state is the lowest arrangement that was found for it, with no symmetry number or entropy of conformers, so values are for one bond. Changes of conformer and of hydrogen bonds, the moves of protons away from an intermediate's centre or within the reactants' and products' complexes, and a metal's uptake of water are all taken to be fast.", "barriers_and_rates": "The barrier is the largest rise in free energy along the path, from the separate reactants, their complex, or any intermediate that is reached before that rise's top. B3LYP-D4, with estimated thermal terms, judges which minima off the path are so reached. But where such a minimum seemed deep enough to raise the barrier, and its way in lay within about 30 kJ/mol of that top, ωB97M-V at 25 °C settles it for all methods. Every method's barrier is along the path that is lowest by ωB97M-V, which needn't be its own lowest. Rates are Eyring's, with no tunnelling or recrossing. The continuum is that of pure water at 25 °C at every temperature, which is a rough stand-in for a hot or concentrated bath, and its own entropy is counted in the energy. Bringing molecules together costs a gas's entropy here, so a barrier from the separate reactants probably grows too fast with temperature, by roughly 15 kJ/mol in 100 K, and these rates give no reliable activation energy."}, "known_errors": "These calculations missed their check against measurements, in every method. On 31 measured rates of molecules in water, ωB97M-V's barriers are 13 kJ/mol (17%) off on average, which is over a hundredfold in rate. It orders 49 of 53 clearly different pairs of molecules' rates rightly, but its differences are about as far off as the measured ones are large. Against 19 etch rates of Si, Ge and their compounds, each taken as one site's barrier, it's 27 kJ/mol (30%) off, and orders only 16 of 21 clear pairs rightly, so it doesn't predict selectivities. Its 22 activation energies are 30 kJ/mol (51%) too low on average. No molecule tested an oxidation, fluoride's attack on Si, or any bond of Si or Ge but Si–O, and nothing tested HfO₂, ZrO₂, a low-k film or any III–V compound but AlN. For metals, ωB97M-V's barriers are 15 kJ/mol (29%) too low on average for eight exchanges on dissolved Al and Ga. Against nine etch rates of metals' oxides they are 44 (54%) too low, and order only 8 of 14 clear pairs rightly. In our own tests, three new searches in place of the one, with an earlier and less thorough way of following them up, moved 102 barriers by 4 kJ/mol (6%) on average, 13 of them by over 10, and by at most 26. Converging and vibrating the structures again in a triple-zeta basis on every atom moved 21 smaller cases' barriers by 1.2 kJ/mol (1.4%) on average, and by at most 4. The forces leave out the grid's response. Adding it, on a finer grid, moved 34 structures' free energies by 0.3 kJ/mol on average (0.4% of a typical barrier), and by at most 3.", "separate_reactants": {"about": "The zero of every level is the cluster alone at 1 mol/L, and the etchant together with its waters at 13.8 mol/L, which is pure water's 55.3 shared among such clusters, each in the continuum. Its metal has taken up no more water there, so the other levels include any that it then binds.", "cluster": {"centre": "Ga2", "centre's_charge": 1.12, "centre's_neighbours": [{"atoms": "Ga2–P5", "group": "PH₂, which leaves", "length_ang": 2.334, "bond_order": 0.93, "charge": -0.23}, {"atoms": "Ga2–O1", "group": "OH", "length_ang": 1.851, "bond_order": 0.69, "charge": -0.94, "hydrogen_bonds_accepted": 0, "angle_from_the_leaving_atom": 122}, {"atoms": "Ga2–O3", "group": "OH", "length_ang": 1.849, "bond_order": 0.69, "charge": -0.94, "hydrogen_bonds_accepted": 0, "angle_from_the_leaving_atom": 123}, {"atoms": "Ga2–O4", "group": "OH₂", "length_ang": 2.085, "bond_order": 0.33, "charge": -0.68, "hydrogen_bonds_accepted": 0, "angle_from_the_leaving_atom": 106}], "highest_filled_eV": -9.185, "lowest_empty_eV": 0.52}, "etchant_with_its_waters": {"molecules": "4 H₂O", "highest_filled_eV": -11.552}}, "mechanism": "hydrolysis, in which the metal's uptake of water isn't counted as a step of its own", "lowest_path_found": [{"point": "the reactants' complex", "molecules": "GaH₆PO₃ + 4 H₂O", "free_energy_at_25_C_kJ_per_mol": {"ωB97M-V": -5.4, "PBE0-D3(BJ)": -13.2, "r²SCAN-D4": -16.8, "LC-ωPBE-D3(BJ)": -5.1, "CCSD(T)": -0.8, "ωB97M-V in C-PCM": -15.8}, "energy_without_thermal_terms_by_ωB97M-V_kJ_per_mol": -62.6, "centre": "Ga2", "centre's_charge": 1.11, "centre's_neighbours": [{"atoms": "Ga2–P5", "group": "PH₂, which leaves", "length_ang": 2.336, "bond_order": 0.94, "charge": -0.23}, {"atoms": "Ga2–O1", "group": "OH", "length_ang": 1.875, "bond_order": 0.63, "charge": -0.89, "hydrogen_bonds_accepted": 1, "angle_from_the_leaving_atom": 121}, {"atoms": "Ga2–O3", "group": "OH", "length_ang": 1.866, "bond_order": 0.64, "charge": -0.89, "hydrogen_bonds_accepted": 1, "angle_from_the_leaving_atom": 120}, {"atoms": "Ga2–O4", "group": "OH₂", "length_ang": 1.992, "bond_order": 0.42, "charge": -0.72, "hydrogen_bonds_accepted": 0, "angle_from_the_leaving_atom": 107}]}, {"point": "saddle 1", "what": "Between the two ends of its descents, H18 moves from O7 to P5.", "unstable_mode_per_cm": "1148i", "that_mode_mostly_changes": ["O7–H18", "P5–H18"], "free_energy_at_25_C_kJ_per_mol": {"ωB97M-V": 66.6, "PBE0-D3(BJ)": 44.8, "r²SCAN-D4": 38.2, "LC-ωPBE-D3(BJ)": 51.8, "CCSD(T)": 72.2, "ωB97M-V in C-PCM": 59.1}, "energy_without_thermal_terms_by_ωB97M-V_kJ_per_mol": 20.5, "centre": "Ga2", "centre's_charge": 1.17, "centre's_neighbours": [{"atoms": "Ga2–P5", "group": "PH₃, which leaves", "length_ang": 2.378, "bond_order": 0.73, "charge": -0.02}, {"atoms": "Ga2–O1", "group": "OH", "length_ang": 1.859, "bond_order": 0.68, "charge": -0.94, "hydrogen_bonds_accepted": 0, "angle_from_the_leaving_atom": 116}, {"atoms": "Ga2–O3", "group": "OH", "length_ang": 1.868, "bond_order": 0.63, "charge": -0.9, "hydrogen_bonds_accepted": 1, "angle_from_the_leaving_atom": 111}, {"atoms": "Ga2–O9", "group": "OH", "length_ang": 1.88, "bond_order": 0.6, "charge": -0.9, "hydrogen_bonds_accepted": 1, "angle_from_the_leaving_atom": 107}], "other_changing_bonds": [{"atoms": "P5–H18", "length_ang": 1.659, "bond_order": 0.58}, {"atoms": "O7–H18", "length_ang": 1.292, "bond_order": 0.35}]}, {"point": "intermediate 1", "what": "an intermediate with the bond whole, and no new group other than water on the metal", "molecules": "GaH₈PO₄ + 3 H₂O", "free_energy_at_25_C_kJ_per_mol": {"ωB97M-V": 6.6, "PBE0-D3(BJ)": 8.9, "r²SCAN-D4": -2.9, "LC-ωPBE-D3(BJ)": 3.6, "CCSD(T)": 16.2, "ωB97M-V in C-PCM": -2.0}, "energy_without_thermal_terms_by_ωB97M-V_kJ_per_mol": -39.8, "centre": "Ga2", "centre's_charge": 1.23, "centre's_neighbours": [{"atoms": "Ga2–P5", "group": "PH₃, which leaves", "length_ang": 2.804, "bond_order": 0.37, "charge": 0.19}, {"atoms": "Ga2–O1", "group": "OH", "length_ang": 1.849, "bond_order": 0.69, "charge": -0.94, "hydrogen_bonds_accepted": 0, "angle_from_the_leaving_atom": 92}, {"atoms": "Ga2–O3", "group": "OH", "length_ang": 1.867, "bond_order": 0.61, "charge": -0.89, "hydrogen_bonds_accepted": 1, "angle_from_the_leaving_atom": 81}, {"atoms": "Ga2–O4", "group": "OH", "length_ang": 1.866, "bond_order": 0.62, "charge": -0.9, "hydrogen_bonds_accepted": 1, "angle_from_the_leaving_atom": 90}, {"atoms": "Ga2–O6", "group": "OH₂", "length_ang": 2.055, "bond_order": 0.36, "charge": -0.71, "hydrogen_bonds_accepted": 0, "angle_from_the_leaving_atom": 174}]}, {"point": "saddle 2", "what": "Between the two ends of its descents, Ga2–P5 breaks.", "unstable_mode_per_cm": "82i", "that_mode_mostly_changes": ["Ga2–P5"], "free_energy_at_25_C_kJ_per_mol": {"ωB97M-V": 5.6, "PBE0-D3(BJ)": 9.0, "r²SCAN-D4": -2.0, "LC-ωPBE-D3(BJ)": 4.0, "CCSD(T)": 15.2, "ωB97M-V in C-PCM": -1.5}, "energy_without_thermal_terms_by_ωB97M-V_kJ_per_mol": -40.0, "note": "By ωB97M-V, with the thermal terms, it lies under a neighbouring minimum, and so is no barrier from that side.", "centre": "Ga2", "centre's_charge": 1.26, "centre's_neighbours": [{"atoms": "Ga2–P5", "group": "PH₃, which leaves", "length_ang": 2.914, "bond_order": 0.3, "charge": 0.17}, {"atoms": "Ga2–O1", "group": "OH", "length_ang": 1.845, "bond_order": 0.69, "charge": -0.94, "hydrogen_bonds_accepted": 0, "angle_from_the_leaving_atom": 87}, {"atoms": "Ga2–O3", "group": "OH", "length_ang": 1.858, "bond_order": 0.64, "charge": -0.89, "hydrogen_bonds_accepted": 1, "angle_from_the_leaving_atom": 88}, {"atoms": "Ga2–O4", "group": "OH", "length_ang": 1.862, "bond_order": 0.63, "charge": -0.89, "hydrogen_bonds_accepted": 1, "angle_from_the_leaving_atom": 79}, {"atoms": "Ga2–O6", "group": "OH₂", "length_ang": 2.045, "bond_order": 0.37, "charge": -0.7, "hydrogen_bonds_accepted": 0, "angle_from_the_leaving_atom": 174}]}, {"point": "the products' complex", "molecules": "GaH₅O₄ + H₃P + 3 H₂O", "free_energy_at_25_C_kJ_per_mol": {"ωB97M-V": -8.3, "PBE0-D3(BJ)": -8.4, "r²SCAN-D4": -16.3, "LC-ωPBE-D3(BJ)": -11.3, "CCSD(T)": -3.9, "ωB97M-V in C-PCM": -14.2}, "energy_without_thermal_terms_by_ωB97M-V_kJ_per_mol": -49.2, "centre": "Ga2", "centre's_charge": 1.39, "centre's_neighbours": [{"atoms": "Ga2–P5", "group": "PH₃, which leaves", "length_ang": 4.139, "bond_order": 0, "charge": 0.06}, {"atoms": "Ga2–O1", "group": "OH", "length_ang": 1.835, "bond_order": 0.71, "charge": -0.94, "hydrogen_bonds_accepted": 0}, {"atoms": "Ga2–O3", "group": "OH", "length_ang": 1.848, "bond_order": 0.65, "charge": -0.89, "hydrogen_bonds_accepted": 1}, {"atoms": "Ga2–O4", "group": "OH₂", "length_ang": 1.964, "bond_order": 0.42, "charge": -0.71, "hydrogen_bonds_accepted": 0}, {"atoms": "Ga2–O6", "group": "OH", "length_ang": 1.847, "bond_order": 0.66, "charge": -0.89, "hydrogen_bonds_accepted": 1}]}], "barrier": {"at_25_C_kJ_per_mol": {"ωB97M-V": 71.9, "PBE0-D3(BJ)": 58.0, "r²SCAN-D4": 55.0, "LC-ωPBE-D3(BJ)": 56.9, "CCSD(T)": 73.0, "ωB97M-V in C-PCM": 74.9}, "range_over_the_methods_kJ_per_mol": 19.9, "that_range_as_percent_of_ωB97M-V's_barrier": 28, "by_ωB97M-V_it_runs": "from the reactants' complex to saddle 1", "its_parts_by_ωB97M-V_kJ_per_mol": {"energy_in_a_vacuum": 115.0, "the_continuum": -31.9, "zero_point_energy": -13.5, "thermal_enthalpy": -2.2, "minus_T_times_entropy": 4.5}, "the_same_rise_by_the_structures'_B3LYP-D4_kJ_per_mol": 60.6}, "rates": [{"celsius": 25, "barrier_by_ωB97M-V_kJ_per_mol": 71.9, "log10_of_the_rate_per_second_in_pure_water": {"ωB97M-V": 0.2, "PBE0-D3(BJ)": 2.6, "r²SCAN-D4": 3.2, "LC-ωPBE-D3(BJ)": 2.8, "CCSD(T)": 0.0, "ωB97M-V in C-PCM": -0.3}}, {"celsius": 80, "barrier_by_ωB97M-V_kJ_per_mol": 76.8, "log10_of_the_rate_per_second_in_pure_water": {"ωB97M-V": 1.5, "PBE0-D3(BJ)": 4.2, "r²SCAN-D4": 4.6, "LC-ωPBE-D3(BJ)": 3.7, "CCSD(T)": 0.7, "ωB97M-V in C-PCM": 1.7}}, {"celsius": 160, "barrier_by_ωB97M-V_kJ_per_mol": 91.8, "log10_of_the_rate_per_second_in_pure_water": {"ωB97M-V": 1.9, "PBE0-D3(BJ)": 4.5, "r²SCAN-D4": 5.3, "LC-ωPBE-D3(BJ)": 3.7, "CCSD(T)": 1.2, "ωB97M-V in C-PCM": 2.8}}], "net_reaction": {"about": "That bond's reaction with the neutral reagent, between separate molecules in the continuum with no explicit water, each at 1 mol/L but for water, which is pure. Against eight measured equilibria, ωB97M-V's net reactions are 28 kJ/mol (109%) too favourable for the four in which HF replaces a borate's OH, and 6 (47%) off on average for the rest.", "smiles": "O + [OH][Ga]([OH])(<-[OH2])[PH2] >> P + [OH][Ga]([OH])([OH])<-[OH2]", "free_energy_at_25_C_kJ_per_mol": {"ωB97M-V": -19.5, "PBE0-D3(BJ)": -9.1, "r²SCAN-D4": -17.5, "LC-ωPBE-D3(BJ)": -17.4, "CCSD(T)": -17.9, "ωB97M-V in C-PCM": -21.0}, "energy_without_thermal_terms_by_ωB97M-V_kJ_per_mol": -0.2}, "starts_in_the_search": 11426, "series": ["Ga(OH)₂(H₂O) bound to an element of group V, in which what changes is the group that leaves", "M(OH)₂(H₂O)–PH₂, in which what changes is the element M", "Ga(OH)₂(H₂O)–PH₂ with each etchant"], "structures_ang": {"the separate cluster": ["O -1.151 -0.376 1.801", "Ga -0.416 0.372 0.276", "O -0.012 2.095 0.812", "O 1.518 -0.405 0.326", "P -1.247 -0.120 -1.848", "H -1.547 -1.241 1.620", "H 0.282 2.644 0.070", "H 1.588 -1.322 0.006", "H 1.930 -0.399 1.209", "H -0.044 0.250 -2.509", "H -0.902 -1.498 -1.764"], "the reactants' complex": ["O 0.346 -0.615 1.493", "Ga 1.485 -0.435 0.014", "O 2.218 1.263 0.263", "O 0.192 -0.092 -1.462", "P 2.853 -2.197 -0.681", "O -1.711 -1.952 -1.347", "O -2.216 -0.354 0.826", "O -1.438 1.833 -0.719", "O 0.441 3.211 0.709", "H 0.495 -1.459 1.943", "H 2.870 1.489 -0.416", "H -0.464 -0.845 -1.548", "H -0.390 0.711 -1.256", "H 3.365 -2.444 0.623", "H 1.816 -3.165 -0.573", "H -2.382 -1.895 -2.044", "H -2.097 -1.480 -0.570", "H -1.279 -0.469 1.164", "H -2.800 -0.475 1.588", "H -0.849 2.392 -0.152", "H -1.889 1.222 -0.096", "H 0.295 3.247 1.666", "H 1.141 2.509 0.577"], "saddle 1": ["O 1.689 -1.151 -3.336", "Ga 0.870 -0.745 -1.717", "O -0.958 -1.103 -1.860", "O -2.159 -0.892 0.563", "P 1.240 1.460 -0.907", "O -2.351 1.730 1.191", "O 0.224 1.546 1.850", "O 0.304 -1.128 1.933", "O 1.374 -1.936 -0.353", "H 2.511 -0.651 -3.451", "H -1.382 -0.550 -2.534", "H -1.767 -0.956 -0.349", "H -1.398 -1.077 1.153", "H 2.603 1.775 -1.074", "H 0.643 2.378 -1.793", "H -2.392 0.767 0.937", "H -3.000 1.838 1.903", "H 0.712 1.627 0.656", "H -0.755 1.704 1.698", "H 0.295 0.561 2.013", "H 0.579 -1.689 2.673", "H 0.780 -1.469 1.117", "H 2.337 -2.037 -0.312"], "intermediate 1": ["O -1.803 2.146 -1.354", "Ga -0.681 0.925 -0.536", "O -1.267 -0.799 -0.120", "O 1.125 1.329 -0.296", "P -0.089 -0.328 -2.974", "O -1.198 1.641 1.319", "O 0.730 -2.568 0.219", "O 0.171 0.409 3.180", "O 2.078 -0.478 1.487", "H -1.709 2.147 -2.317", "H -1.808 -0.797 0.684", "H -0.047 -1.956 0.090", "H 1.625 1.332 -1.125", "H 0.702 -1.496 -2.892", "H 0.586 0.300 -4.045", "H -0.698 1.189 2.073", "H -1.059 2.596 1.424", "H 0.400 -3.284 0.782", "H -1.172 -0.866 -3.705", "H 0.902 0.007 2.632", "H -0.319 -0.342 3.549", "H 1.706 -1.310 1.114", "H 1.823 0.204 0.810"], "saddle 2": ["O -1.564 2.233 -1.407", "Ga -0.709 0.920 -0.433", "O -1.598 -0.605 0.144", "O 1.151 0.957 -0.509", "P -0.219 -0.433 -2.967", "O -0.899 1.768 1.419", "O 0.220 -1.932 1.675", "O 0.370 0.307 3.170", "O 2.312 -1.437 -0.099", "H -2.470 2.367 -1.089", "H -1.893 -1.155 -0.597", "H -0.497 -1.538 1.114", "H 1.510 1.541 0.177", "H -1.213 -1.008 -3.794", "H 0.702 -1.507 -3.024", "H -0.419 1.248 2.146", "H -0.566 2.679 1.462", "H 1.013 -1.881 1.091", "H 0.389 0.374 -3.957", "H 0.355 -0.574 2.702", "H -0.111 0.169 4.000", "H 2.232 -1.942 -0.923", "H 1.903 -0.551 -0.302"], "the products' complex": ["O -2.214 0.125 -2.317", "Ga -1.197 -0.558 -0.951", "O -1.088 -2.394 -0.778", "O 0.645 0.034 -1.286", "P 0.348 3.265 -0.583", "O -1.560 0.263 0.663", "O 0.993 -3.276 0.681", "O 0.499 0.658 2.345", "O 2.104 -0.782 0.650", "H -2.159 -0.420 -3.117", "H -1.169 -2.853 -1.627", "H 0.195 -3.001 0.153", "H 0.704 1.019 -1.268", "H -0.999 3.705 -0.547", "H 0.894 4.491 -1.040", "H 0.708 1.603 2.299", "H -2.370 -0.067 1.079", "H 0.644 -3.561 1.539", "H 0.611 3.488 0.792", "H 1.636 -0.271 1.357", "H -0.293 0.542 1.751", "H 1.291 -0.296 -0.547", "H 1.778 -1.713 0.752"]}, "run_times": ["search by a learned potential (OrbMol-v2) plus a model of solvation, 6 runs (11 to 23 atoms): 83 to 1,035 s each on 16 vCPUs (AMD EPYC, Intel Xeon).", "convergence of saddles, with the descents to their ends, by B3LYP-D4 in C-PCM water, in PySCF, 2 runs (23 atoms): 421 to 437 s each on 8 vCPUs (AMD EPYC, Intel Xeon).", "relaxation of the lowest candidates by B3LYP-D4 in C-PCM water, in PySCF, 3 runs (23 atoms): 377 to 407 s each on 8 vCPUs (AMD EPYC).", "vibrations by B3LYP-D4 in C-PCM water, in PySCF, 5 runs (23 atoms): 533 to 627 s each on 16 vCPUs (AMD EPYC).", "def2-TZVPD single points in PySCF, in four functionals in SMD water, and in ωB97M-V also in C-PCM and a vacuum, 10 runs (3 to 23 atoms): 18 to 812 s each on 4 vCPUs (AMD EPYC, Intel Xeon).", "relaxation of the lowest candidates by B3LYP-D4 in C-PCM water, in PySCF, 5 runs (3 to 12 atoms): 14 to 141 s each on 4 vCPUs (AMD EPYC).", "vibrations by B3LYP-D4 in C-PCM water, in PySCF, 5 runs (3 to 12 atoms): 7 to 235 s each on 4 vCPUs (AMD EPYC, Intel Xeon).", "search by a learned potential (OrbMol-v2) plus a model of solvation, 3 runs (3 to 10 atoms): 10 to 220 s each on 4 vCPUs (AMD EPYC)."]}